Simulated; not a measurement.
{"formula": "Cd3(SeO3)2(SeO4)", "space_group": "P2_1", "property": "refractive index and optical absorption", "method": {"name": "r²SCAN by independent particles, moved to HSE06's gap, without excitons, local fields, phonons or spin–orbit coupling", "program": "dft", "known_error": "In our tests on 54 crystals with direct gaps over 1.2 eV, it missed the refractive index measured below the gap by 3% on average, while Abbe numbers were about a quarter too high, and absorption near the edge was often only half the measured."}, "notes": ["The remaining notes are on the crystal's structure and ground state.", "The gap in r²SCAN is typically 20 to 30% too narrow, by our tests."], "values": {"refractive_index_at_long_wavelengths": 1.86, "electronic_permittivity": 3.48, "refractive_index_at_589_nm": 1.9, "refractive_index_at_589_nm_by_polarisation": {"perpendicular to the bc plane": 1.84, "along c": 1.92, "along b": 1.93}, "birefringence_at_long_wavelengths": 0.083, "birefringence_at_589_nm": 0.088, "abbe_number": 36, "onset_of_direct_absorption_at_1_per_μm_eV": 5.13, "onset_above_band_gap_eV": 0.16, "onset_of_direct_absorption_at_10_per_μm_eV": 5.47, "direct_absorption_at_589_nm_per_μm": 0, "efficiency_of_an_ideal_solar_cell_0.5_μm_thick_by_direct_absorption_percent": 0.0}, "structure": {"cell": {"a": 8.356, "b": 5.381, "c": 10.809, "beta": 108.68}, "sites": [["Cd", "2a", 0.006, 0, 0.3739], ["Cd", "2a", 0.0297, 0.0134, 0.8859], ["Cd", "2a", 0.3631, 0.978, 0.6989], ["Se", "2a", 0.2515, 0.4746, 0.4544], ["Se", "2a", 0.2716, 0.5366, 0.9288], ["Se", "2a", 0.3463, 0.9924, 0.2174], ["O", "2a", 0.0874, 0.3858, 0.3218], ["O", "2a", 0.117, 0.6407, 0.9884], ["O", "2a", 0.1595, 0.7063, 0.5209], ["O", "2a", 0.1596, 0.3269, 0.8123], ["O", "2a", 0.2128, 0.8503, 0.2771], ["O", "2a", 0.2201, 0.2369, 0.5498], ["O", "2a", 0.2503, 0.1548, 0.0868], ["O", "2a", 0.2588, 0.7914, 0.8327], ["O", "2a", 0.4627, 0.1841, 0.3321], ["O", "2a", 0.4713, 0.7843, 0.1829]], "relaxed_in": "r²SCAN", "starting_structure": "a measured one from the Crystallography Open Database"}, "ground_state": {"method": "r²SCAN", "program": "dft", "energy_above_hull_meV_per_atom": 0, "magnetic_order": "none"}, "notes_on_the_results": {"notes": ["Every transition is moved up by 1.07 eV, which makes the least direct gap 5.00 eV, as in HSE06. The band gap in HSE06 is 4.97 eV, and without phonons nothing is absorbed between the two.", "The transition across r²SCAN's least direct gap, at Γ, is weak: its Kane energy 2|p|²/m is 0.01 eV, as a mean over polarisations. The first transition at that point whose mean Kane energy is 1 eV or more lies 0.54 eV higher.", "Some polarisation reaches 1 per μm at 5.08 eV, and at 5.26 eV all of them do, a spread of 0.18 eV. The first polarisation lies nearly perpendicular to the bc plane and the last along c, 86° apart.", "Up to 12 eV, the mean ε₂, smoothed by 0.1 eV, has a peak of 4.4 at 7.3 eV.", "The onsets share the error of HSE06's gap. In our tests on crystals other than halides to which it gave 4 to 6 eV, HSE06 missed 14 measured band gaps by 0.4 eV on average, nearly always too narrow, and 28 edges of absorption by as much, either way."]}, "run_times": {"this_property": ["HSE06 single point with band energies (32 atoms, 12 k-points, bands at 6 k-points): 50 s on 16 vCPUs (AMD EPYC).", "r²SCAN single point with independent-particle optics (32 atoms, 36 k-points, 18-point k-mesh for the optics, 266 bands, k·p interpolation between the k-points): 41 s on 16 vCPUs (AMD EPYC).", "r²SCAN single point with independent-particle optics (32 atoms, 36 k-points, 1 k-point for the optics, 56 empty bands): 33 s on 16 vCPUs (Intel Xeon).", "Together these used 33 vCPU-minutes."]}}